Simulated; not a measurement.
{"formula": "Zr3BP", "space_group": "Cmcm", "property": "orbital make-up of the electronic states", "method": {"name": "r²SCAN, with Löwdin's projections of the states", "program": "our DFT code", "known_error": "In our tests on 61 crystals, our DFT code and VASP agreed within 0.05 eV on a centre and 1 point on a share nine times in ten, but another choice of orbitals often changes a share by 10 to 60% of itself, and typically moves a centre by 0.1 eV, or by 0.3 for an early metal's d and 0.7 for a metal's p."}, "notes": ["Our DFT code projects the states on free atoms' orbitals, made orthogonal by Löwdin's method, and our own script averages over energy, so counts and shares are approximate.", "A shell's centre is the mean energy of the middle 80% of its filled states, over all its element's atoms, and its marks are the means around their 10% and 90% points. Its count includes its share of the bonds, so a formally empty shell has one too.", "Energies are from the Fermi level, and states are counted down to −17 eV. A shell may have gaps between its marks, so its centre is a mean and needn't be a level. Weight in a distant band can pull a mark far out, and the centre too.", "Densities of states are of both spins, and are converged to about 5%, except beside narrow peaks and in dips. Those at the Fermi level are averaged over about 0.1 eV, so beside a steep edge they take in its tail.", "The rest of the states lies in shells that aren't named, such as most elements' outer s, or in no orbital, as between the atoms. Most metals' empty p shells aren't projected on, so their neighbours' counts and shares take in part of that weight."], "structure": {"cell": {"a": 3.576, "b": 10.935, "c": 8.941}, "sites": [["Zr", "4c", 0, 0.0661, 0.25], ["Zr", "8f", 0, 0.3624, 0.0562], ["B", "4a", 0, 0, 0], ["P", "4c", 0, 0.7502, 0.25]], "relaxed_in": "r²SCAN", "starting_structure": "a calculated one from the Open Quantum Materials Database"}, "values": {"filled_shells": {"Zr 4d": {"electrons_per_atom": 3.0, "centre_eV": -1.96, "lower_mark_eV": -5.7, "upper_mark_eV": -0.3}, "B 2p": {"electrons_per_atom": 2.5, "centre_eV": -1.9, "lower_mark_eV": -3.6, "upper_mark_eV": -0.9}, "P 3p": {"electrons_per_atom": 3.8, "centre_eV": -3.66, "lower_mark_eV": -4.9, "upper_mark_eV": -1.9}}, "states_at_the_fermi_level_per_eV_per_atom": 0.63, "mean_states_per_eV_per_atom_in_ranges_from_the_fermi_level": {"−1.5 to 0 eV": 0.74, "−0.3 to 0 eV": 0.57, "0 to 0.3 eV": 0.55, "0 to 1.5 eV": 0.42}, "shares_at_the_fermi_level_percent": {"Zr 4d": 84, "B 2p": 5, "P 3p": 2, "the rest": 8}, "states_at_the_fermi_level_per_eV_per_atom_of_its_element": {"Zr 4d": 0.88, "B 2p": 0.17, "P 3p": 0.07}}, "ground_state": {"method": "r²SCAN", "program": "our DFT code", "energy_above_hull_meV_per_atom": 68, "magnetic_order": "none"}, "notes_on_the_results": {"notes": ["Within 1.5 eV of the Fermi level the density of states, per eV and atom and averaged over about 0.1 eV, is highest (1.04) at −0.80 eV. It stays above half of that from −0.97 to +0.18 eV. Within 1.5 eV of the Fermi level it is lowest (0.31) at +0.60 eV."]}, "run_times": {"this_property": ["Our DFT code, r²SCAN single point with density of states (10 atoms, 484 k-points, 2,888-point k-mesh for the density of states): 39 s on 16 vCPUs (Intel Xeon)."]}}